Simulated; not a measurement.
{"formula": "LiPuF4", "space_group": "I4_1/a", "property": "effective masses", "method": {"name": "r²SCAN without spin–orbit coupling or phonons, as the bare bands' conductivity masses, averaged over each edge's carriers at 300 K", "program": "The DFT code and BoltzTraP2 26.3.1"}, "notes": ["A carrier's mass is the harmonic mean over directions.", "The distance to the next band is the least at one k-point, among the states within 0.1 eV of the edge.", "The masses are averaged over magnetic domains.", "The moments are held in their order, which a real crystal may have lost at 300 K. Another order, even of nearly the same energy, can halve or double a heavy mass.", "Values are capped at 50 mₑ. A heavier mass is only rough, and the interpolation's noise can make it far too light.", "In reality an actinide's 5f bands are much changed by spin–orbit coupling and by correlation, which are left out, so the figures for any edge that is made of them are only a rough guide.", "Coordinates of k are in the reciprocal axes of the conventional cell.", "The remaining notes are on the crystal's structure and ground state.", "A partly filled 5f shell has several states in r²SCAN, and a calculation can end in one that is up to 0.1 eV per atom above the lowest, with another gap and another ranking of the magnetic orders.", "r²SCAN puts the filled 5f levels of plutonium too high and the empty ones too low, so the real gap may be much wider than r²SCAN's, as it was by 1.5 to 2 eV in our tests of three dioxides.", "With spin–orbit coupling a gap in r²SCAN is usually too narrow, so it needn't be nearer the real one than the gap without.", "r²SCAN can choose the wrong magnetic order, or give one to a crystal that really has none."], "caution": "Some of these results are doubtful; see the notes after them.", "values": {"electron_mass_mₑ": "over 50", "electron_masses_by_direction_mₑ": {"in the ab plane": "over 50", "along c": "over 50"}, "electron_density_of_states_mass_mₑ": "over 50", "conduction_bottom_at": "zone-boundary point k = (0, 0, 1)", "distance_to_the_next_conduction_band_of_its_spin_eV": 0.18, "hole_mass_mₑ": "over 50", "hole_masses_by_direction_mₑ": {"in the ab plane": "over 50", "along c": "over 50"}, "hole_density_of_states_mass_mₑ": "over 50", "valence_top_at": "zone-boundary point k = (0.5, 0, 0.5)", "distance_to_the_next_valence_band_of_its_spin_eV": 0.21}, "structure": {"origin_choice": 2, "cell": {"a": 5.272, "c": 11.392}, "sites": [["Li", "4a", 0, 0.25, 0.125], ["Pu", "4b", 0, 0.25, 0.625], ["F", "16f", 0.1603, 0.0189, 0.7916]], "relaxed_in": "r²SCAN", "starting_structure": "a calculated one from the Alexandria database"}, "ground_state": {"method": "r²SCAN", "program": "dft", "energy_above_hull_meV_per_atom": 46, "magnetic_order": "antiferromagnetic"}, "notes_on_the_results": {"notes": ["The conduction band comes within 0.02 eV of its bottom at the zone-boundary point k = (0.5, 0, 0.5) too.", "Electrons, whose edge lies at the zone-boundary point k = (0, 0, 1): 6600 mₑ in the ab plane and 3300 along c, with a harmonic mean of 4900. Their band comes within 0.02 eV of that edge at the zone-boundary point k = (0.5, 0, 0.5), where the gap counts as direct. Their density-of-states mass, with all bands and valleys, is 57 mₑ. At the edge's own wavevector, the next band of its spin lies 0.20 eV higher. Among the states within 0.1 eV of the edge, that vertical distance falls to about 0.18 eV.", "Holes, whose edge lies at the zone-boundary point k = (0.5, 0, 0.5): 1500 mₑ in the ab plane and 5400 along c, with a harmonic mean of 1900. Their density-of-states mass, with all bands and valleys, is 54 mₑ. At the edge's own wavevector, the next band of its spin lies 0.23 eV lower. Among the states within 0.1 eV of the edge, that vertical distance falls to about 0.21 eV.", "HSE06 puts the conduction bottom at zone-boundary point k = (0.5, 0.5, 0), so the electrons' masses may differ from these.", "HSE06 puts the valence top at zone-boundary point k = (0.5, 0.5, 0), so the holes' masses may differ from these.", "The gap of these bands, 1.03 eV, is well under HSE06's, 3.72, so their edges may be other states than the real ones, or have other shapes.", "The remaining notes are on the crystal's structure and ground state.", "The ground state's moments on plutonium are the spins alone, without the orbital moments that spin–orbit coupling brings. The real moments on plutonium, and their order, may be quite different, or they may vanish.", "A distortion to a lower symmetry strains the crystal by up to 0.8% and shifts atoms by up to 0.06 Å, which is averaged out in the structure that is given."], "on_the_method": {"known_error": "We have no test on magnets or on bands as narrow as its electrons' and holes', whose masses depend strongly on the functional, and whose real carriers often hop as small polarons."}}, "run_times": {"this_property": ["r²SCAN single point with band energies, 4 runs (12 atoms, 294 k-points, spin-polarised): from 79 s (bands at 40 k-points) to 2.8 min (bands at 320 k-points) on 16 vCPUs, summing to 8.0 min.", "BoltzTraP2, band interpolation and Boltzmann transport (12 atoms, 10 bands, 170 irreducible k-points): 9 s on 4 vCPUs (AMD EPYC).", "Together these used 2.1 vCPU-hours."]}}